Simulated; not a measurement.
{"fragment": "CH3CH(CH3)OH", "formula": "C3H8O", "covered_by": "dmbd*, 2 in the cell, or 1.3 a nm²", "abbreviations": {"dmbd": "2,3-dimethylbutadiene, C6H10"}, "face": "Ru(0001)", "about": "Part of a network of reactions for the thermal atomic layer deposition of Ru on itself. The slab was cut from the crystal at rev-vdW-DF2's lattice (a = 2.711, c = 4.276 Å), and is 6.4 Å thick, with its lowest 50% of atoms held. In rev-vdW-DF2's tests of this slab with Cl, CO and an adatom, a finer k-mesh than the energies' moved an energy of adsorption by up to 0.01 eV (0.5%), a wider cell (where the site was the same) by 0.01 eV (0.6%), and more held layers by 0.07 eV (3.3%), where the percentages are of those energies' mean size.", "method": "Plane-wave PAW DFT in our DFT code. rev-vdW-DF2 made the structures and vibrations, from starts that learned potentials proposed, and r²SCAN+rVV10, optB88-vdW and RPBE are single points on those structures. optB88-vdW is close kin to rev-vdW-DF2, so their agreement shows little. RPBE has no dispersion, so it binds large fragments too weakly, to the slab and to each other. A star marks what is adsorbed. Energies are electronic, with no zero-point energy unless they say so. PET-MAD ran with D3 dispersion. The slab is Ru100, with its lowest 50 atoms held, in a cell of 1.59 nm² by 25 Å, with a dipole correction. Its k-mesh is 2×2 shifted for structures and 3×3 shifted for energies, which are extrapolated from a Gaussian smearing of 0.2 eV. Each energy had a search for lower electronic states. rev-vdW-DF2's also tested for a magnet, and the other methods have spin only where it found one. In a bond or a structure the slab's atoms are marked (s) and the layer's (l), and z is from the slab's highest atom under the layer alone. Atoms count as bonded within 1.22 times the sum of their covalent radii plus 0.1 Å, and hollows of different stacking aren't told apart. Wavenumbers are with the slab held still, so by the reduced mass the stretch of a bond to one of its atoms is too low, by up to about half where that atom is much the lighter. The layer is held still too, so the stretch of a heavy atom's bond to one of its light atoms can be several times too low. The layer's copies are spectators, and whatever the equation names is added to them. Every structure has that same count, which stay whole on the slab but are arranged anew, and its energy is taken against the layer alone, as its own search arranged it, which needn't be the lowest way. What is added can squeeze the spectators into the rest of a small cell, which can cost more than on a wide face at this coverage. Only a metal atom that is added, bare or in a complex, may bond to spectators, and not if one of its ligands is their like. Any other bond to one counts as another species, and so as another step. Whether such a layer would form, or last at a process's temperature, isn't tested here.", "the_layer_alone_in_rev-vdW-DF2": {"copies_by_their_bonds": {"C to 1 Ru (×2); C to 2 Ru; C to 3 Ru; H to 1 Ru (×2)": 1, "C to 1 Ru (×3); C to 3 Ru": 1}}, "known_errors": ["Against 9 binding energies of H, O and small molecules on Ru, Rh and Ir, derived from measurements, the mean absolute error was 0.33 eV (29% of the mean size) in rev-vdW-DF2, 0.49 (43%) in r²SCAN+rVV10, 0.33 (29%) in optB88-vdW and 0.29 (25%) in RPBE. In rev-vdW-DF2, all of them were too strong. RPBE's error is mostly that of NH₃ and two alkanes, which it binds too weakly or not at all. In rev-vdW-DF2, 7 differences between them of over 0.2 eV (0.61 on average) were 25% off, and 100% had the right sign. So rev-vdW-DF2 missed our pass mark (0.2 eV and 25%, with differences under 50% off and 85% right in sign). Trends between faces are barely tested. No measured case had a halogen, a precursor or a large ligand, or was on Mo or a compound.", "That check is of clean faces. Among spectators only two values were checked, water's binding among O on Ru and CO's barrier to burning among O on Rh (with 0.44 of a layer, against the measured 0.5), and the mean absolute error was 0.18 eV (20% of the mean size) in rev-vdW-DF2, 0.33 (37%) in r²SCAN+rVV10, 0.18 (21%) in optB88-vdW and 0.27 (30%) in RPBE. These are too few for a pass.", "A lower arrangement may exist. A fragment that is no step's reactant has seldom had such a start.", "Of 161 random states and tops on covered faces, a search twice as long from another seed found one lower by over 0.1 eV for 29 (18%), by 1.12 eV at most, and only a higher one for 25. It found one for 1 of the 2 that had none.", "In 14 random cases with no spin in the narrower cells, VASP's r²SCAN+rVV10 gave the saddles' heights over their two ends within 0.008 eV of this program's on average (1.0% of their mean size), and 0.04 eV at worst."], "search": "The learned potential PET-MAD relaxed 73 starts, and then 32 changes to the lowest. Another learned potential relaxed the lowest again. DFT relaxed 4 of the proposed structures.", "reaction": "CH3CH(CH3)OH(g) → CH3CH(CH3)OH*", "its_energy_eV": {"covered": {"rev-vdW-DF2": -0.81, "r²SCAN+rVV10": -0.96, "signs": "differ, but only by RPBE's"}, "clean": {"rev-vdW-DF2": -0.91, "r²SCAN+rVV10": -1.1, "optB88-vdW": -0.97, "RPBE": -0.02}}, "rise_from_the_clean_face_eV": {"rev-vdW-DF2": 0.1, "r²SCAN+rVV10": 0.14, "RPBE": 0.16, "signs": "agree"}, "in_rev-vdW-DF2": {"bonded": "O to 1 Ru", "bonded_on_the_clean_face": "O to 1 Ru", "bonds_to_the_slab_Å": {"O11–Ru(s)": [2.29]}, "own_bonds_Å": {"C1–C5": 1.52, "C5–C7": 1.51, "C5–O11": 1.47}, "bader_charge_e": -0.01, "bader_charges_e": {"C1": 0.03, "C5": 0.43, "C7": 0.01, "O11": -1.06}, "work_function_eV": {"the_layer_alone": 4.05, "with_it": 3.73}, "wavenumbers_cm-1": "42 44 68 105 127 172 217 259 369 379 424 499 782 889 904 916 1031 1111 1137 1215 1312 1329 1351 1366 1409 1422 1438 1444 2873 2886 2938 2960 2996 3006 3019 3505", "to_the_nearest_spectators_Å": ["H3–H(l) 2.30", "H6–H(l) 2.32"], "structure_Å": "C1 0.00 0.00 4.35; H2 -0.90 -0.29 4.92; H3 -0.09 1.06 4.07; H4 0.88 -0.11 5.00; C5 0.15 -0.87 3.11; H6 1.04 -0.56 2.53; C7 0.24 -2.35 3.42; H8 0.37 -2.95 2.50; H9 -0.68 -2.70 3.93; H10 1.09 -2.55 4.09; O11 -0.97 -0.59 2.20; H12 -1.68 -1.25 2.34; Ru(s) -0.83 -0.62 -0.08; H(l) -0.07 2.17 2.05; H(l) 3.29 -0.23 2.99"}, "notes": ["Some of the clean face's values are from a cell of another width."], "run_times": ["a search for a fragment's layers with the learned potential PET-MAD (212 atoms): 4,407 s on 16 vCPUs (AMD EPYC).", "anneals by molecular dynamics, and relaxations with a learned potential, and not DFT (132 atoms): 113 s on one shared H100.", "relaxations with a learned potential, and not DFT, 2 runs (132 to 144 atoms): 1 to 2 s each on one shared H100.", "rev-vdW-DF2 relaxation of a slab in our DFT code, 8 runs (132 to 144 atoms): 158 to 727 s each on 16 vCPUs (AMD EPYC, Intel Xeon).", "a run of our DFT code that needed more memory (132 atoms): 815 s on 16 vCPUs (AMD EPYC).", "rev-vdW-DF2 single point on a slab in our DFT code, with a search for lower electronic states (132 atoms): 463 s on 32 vCPUs (AMD EPYC).", "a search for a fragment's poses with the learned potential PET-MAD (112 atoms): 652 s on 16 vCPUs (Intel Xeon).", "a search for a fragment's poses among spectators with the learned potential PET-MAD (144 atoms): 1,086 s on 16 vCPUs (Intel Xeon).", "r²SCAN+rVV10 single point on a slab in our DFT code, with a search for lower electronic states, 2 runs (132 to 144 atoms): 349 to 731 s each on 16 vCPUs (AMD EPYC, Intel Xeon).", "optB88-vdW single point on a slab in our DFT code, with a search for lower electronic states, 2 runs (132 to 144 atoms): 102 to 250 s each on 16 vCPUs (AMD EPYC, Intel Xeon).", "RPBE single point on a slab in our DFT code, with a search for lower electronic states, 2 runs (132 to 144 atoms): 103 to 137 s each on 16 vCPUs (AMD EPYC, Intel Xeon).", "rev-vdW-DF2 single point on a slab in our DFT code, with a search for lower electronic states, 2 runs (132 to 144 atoms): 83 to 944 s each on 16 vCPUs (AMD EPYC).", "rev-vdW-DF2 force constants of an adsorbate by finite differences in our DFT code, 2 runs (144 atoms): 2,513 to 4,675 s each on 16 vCPUs (Intel Xeon)."]}